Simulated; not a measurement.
{"material": "amorphous Si₁₈Ga₁₆As₆Te₆₀", "family": "selector and phase-change alloys", "design": {"base": "Te", "second": "As", "second_percent": 6, "third": "Ga", "third_percent": 16, "fourth": "Si", "fourth_percent": 18}, "nominal_atomic_percent": {"As": 6.0, "Ga": 16.0, "Si": 18.0, "Te": 60.0}, "method": "One cell of this glass, which learned potentials quenched from the melt and DFT then relaxed. One cell's values scatter about the glass's. The melts were cooled under a load, which was chosen to bring six trial glasses near their measured densities. So fast a quench leaves more disorder than a real glass has, and the composition may really crystallise or unmix. VASP then calculated the cells in r²SCAN+rVV10 at one k-point, without spin. A cell counts as relaxed if no force is over 0.15 eV/Å. A learned potential proposes how the ions follow a strain or a field, and directions in which it slides are pinned. That can leave one cell's modulus a fifth too high. The moduli are Voigt's averages, an upper bound. Neighbours are counted within 0.4 Å of the sum of their covalent radii but not across four-membered rings, and their means are over the atoms. The mean bond length averages each kind of bond's median. The formation energy is from the elements' crystals and molecules, whose runs had their own cutoff and k-meshes, with no correction. The electrons' responses are plain r²SCAN's. The spectrum is of independent electrons on a finer mesh, with the empty bands raised by HSE06's shift. Tauc's line is fitted where α is 100,000 to 400,000 per cm. The index is at 1550 nm, from that spectrum alone. The index leaves out the defects' absorption, below the Tauc gap or under 0.25 eV in r²SCAN. A nearly gapless cell's index can be a fifth from the others'.", "check_against_measurements": {"summary": "Against measurements on chalcogenide films and glasses, this method's mean error, and its root-mean-square error in a change, were: density 3% low and 4% (32 cases, and 1 with no value); Young's modulus 14% low and 20% (32 cases); index 7% high and 11% (18 cases); dielectric constant κ 4% high and 24% (8 cases, and 2 with no value); Tauc gap 22% low and 29% (27 cases). Over amorphous materials of all sorts, they were 1% high and 2% for 50 bond lengths, and 1% high and 13% for 53 coordination numbers. Between like materials the Tauc gap did no better than predicting no change. There were too few cases to judge dielectric constant κ. No formation energy or thermal conductivity was compared.", "properties": {"density": {"bar": "met", "least_change_taken_as_resolved": "10%"}, "Young's modulus": {"bar": "missed, with an error in a change of 20%, against a bar of 13% and 44% for predicting no change", "least_change_taken_as_resolved": "22%"}, "refractive index": {"bar": "missed, with an error in a change of 11%, against a bar of 3.5% and 22% for predicting no change", "least_change_taken_as_resolved": "13%"}, "mean bond length": {"bar": "missed, with an error in a change of 2.7% among films, against a bar of 2% and 22% for predicting no change", "least_change_taken_as_resolved": "4%"}, "mean coordination number": {"bar": "missed, with an error in a change of 13% (15% among films), against a bar of 10% and 69% for predicting no change", "least_change_taken_as_resolved": "17%"}}, "failed": {"Tauc gap, between like materials": "an error in a change of 29%, against a bar of 9% and 24% for predicting no change"}}, "atoms_in_the_cell": {"As": 6, "Ga": 16, "Si": 18, "Te": 60}, "density_g_per_cm3": 4.766, "youngs_modulus_gpa": 20.991, "mean_coordination": 2.88, "mean_bond_length_angstrom": 2.588, "formation_energy_ev_per_atom": -0.08, "bulk_modulus_gpa": 16.867, "shear_modulus_gpa": 8.12, "failures": [], "structure_from_the_learned_potential": {"cubic_cell_side_angstrom": 14.941, "positions_angstrom": {"As": [[0.478, 14.101, 12.671], [11.33, 5.529, 1.858], [14.66, 5.447, 4.178], [1.493, 5.853, 12.334], [11.498, 8.069, 10.63], [0.909, 3.247, 4.275]], "Ga": [[11.98, 2.989, 14.111], [0.043, 0.163, 8.899], [12.734, 12.049, 1.006], [1.09, 10.681, 4.588], [7.169, 9.242, 7.567], [2.179, 4.126, 8.918], [7.708, 0.293, 4.896], [7.784, 1.196, 9.031], [13.214, 14.467, 6.22], [2.631, 9.409, 12.225], [9.802, 0.686, 11.736], [4.234, 10.822, 14.666], [5.776, 13.066, 1.635], [9.712, 7.978, 13.732], [4.188, 1.574, 10.344], [2.88, 13.681, 13.214]], "Si": [[3.619, 2.765, 14.196], [3.893, 5.686, 5.586], [10.138, 5.084, 3.899], [6.901, 3.387, 5.295], [3.644, 9.855, 6.899], [13.521, 10.483, 12.495], [13.19, 12.771, 3.24], [11.933, 6.001, 7.358], [12.422, 11.165, 4.749], [0.783, 4.309, 0.902], [12.914, 4.196, 3.045], [10.367, 9.923, 1.796], [3.829, 5.717, 11.974], [11.068, 5.743, 11.103], [9.794, 11.781, 12.624], [9.305, 8.83, 9.971], [4.715, 10.178, 4.856], [2.414, 3.82, 2.506]], "Te": [[7.246, 13.0, 6.156], [12.854, 9.262, 1.515], [0.783, 0.156, 6.452], [5.043, 12.737, 4.487], [0.497, 12.974, 10.297], [10.178, 14.588, 9.256], [4.641, 0.839, 12.875], [5.386, 1.537, 4.678], [8.157, 13.558, 12.07], [10.13, 12.075, 0.277], [12.563, 12.086, 7.045], [7.73, 7.152, 9.077], [4.151, 11.674, 12.083], [12.449, 1.103, 8.236], [8.144, 2.616, 11.185], [4.009, 5.707, 3.051], [2.618, 7.467, 6.819], [5.47, 0.04, 8.741], [2.663, 8.784, 14.71], [14.072, 4.781, 6.831], [10.677, 4.483, 8.965], [9.09, 0.043, 2.718], [9.306, 10.645, 8.275], [10.474, 6.993, 5.519], [14.793, 11.904, 14.238], [8.321, 9.723, 12.261], [13.862, 9.108, 4.591], [3.211, 13.04, 0.849], [6.045, 5.194, 6.787], [1.523, 1.906, 10.233], [11.423, 3.119, 4.781], [4.943, 4.903, 14.118], [8.998, 5.811, 12.516], [0.699, 12.913, 3.26], [4.429, 7.914, 10.956], [13.931, 2.509, 1.363], [2.689, 3.505, 6.275], [7.77, 4.538, 3.223], [10.064, 3.513, 0.768], [12.401, 8.493, 13.705], [3.009, 9.54, 3.196], [1.544, 11.142, 7.12], [6.54, 10.744, 0.906], [5.214, 10.603, 8.64], [8.9, 8.008, 1.262], [8.711, 2.144, 6.643], [12.956, 4.873, 12.583], [6.943, 0.317, 1.022], [4.651, 4.229, 10.048], [9.977, 10.772, 4.113], [11.927, 0.573, 13.169], [1.212, 3.388, 13.408], [6.765, 8.787, 4.97], [0.067, 6.563, 1.253], [0.584, 5.887, 9.87], [12.156, 0.003, 3.889], [3.505, 1.768, 1.545], [12.707, 8.19, 8.359], [11.904, 11.955, 11.211], [0.254, 9.336, 11.026]]}}, "structure_relaxed_by_dft": {"cubic_cell_side_angstrom": 15.021, "positions_angstrom": {"As": [[0.421, 14.234, 12.812], [11.411, 5.64, 1.9], [14.735, 5.494, 4.249], [1.566, 5.908, 12.364], [11.516, 8.022, 10.706], [0.887, 3.282, 4.32]], "Ga": [[12.028, 3.033, 14.165], [0.036, 0.201, 8.991], [12.766, 12.162, 1.003], [1.085, 10.79, 4.656], [7.188, 9.214, 7.601], [2.245, 4.113, 8.954], [7.796, 0.273, 4.883], [7.875, 1.211, 9.022], [13.291, 14.538, 6.283], [2.602, 9.487, 12.302], [9.789, 0.635, 11.815], [4.196, 10.915, 14.755], [5.833, 13.154, 1.556], [9.822, 8.02, 13.798], [4.282, 1.561, 10.441], [2.848, 13.805, 13.369]], "Si": [[3.672, 2.831, 14.278], [3.904, 5.717, 5.63], [10.21, 5.147, 3.945], [6.963, 3.39, 5.305], [3.681, 9.891, 6.937], [13.584, 10.547, 12.562], [13.217, 12.882, 3.263], [11.951, 6.016, 7.406], [12.467, 11.256, 4.751], [0.776, 4.378, 0.898], [13.005, 4.257, 3.058], [10.447, 9.991, 1.779], [3.89, 5.758, 12.0], [11.139, 5.702, 11.124], [9.832, 11.789, 12.651], [9.337, 8.764, 9.996], [4.752, 10.228, 4.9], [2.388, 3.902, 2.526]], "Te": [[7.324, 13.091, 6.211], [12.96, 9.364, 1.513], [0.774, 0.184, 6.546], [5.154, 12.757, 4.487], [0.49, 13.11, 10.449], [10.271, 14.678, 9.305], [4.658, 0.845, 13.002], [5.472, 1.537, 4.625], [8.181, 13.539, 12.052], [10.163, 12.143, 0.231], [12.632, 12.14, 7.068], [7.687, 7.125, 9.166], [4.075, 11.79, 12.161], [12.519, 1.121, 8.301], [8.197, 2.621, 11.195], [3.966, 5.793, 3.091], [2.651, 7.509, 6.868], [5.546, 0.052, 8.778], [2.566, 8.902, 14.802], [14.121, 4.846, 6.85], [10.626, 4.505, 8.967], [9.149, 15.009, 2.679], [9.377, 10.557, 8.287], [10.489, 7.038, 5.595], [14.853, 12.0, 14.306], [8.376, 9.71, 12.296], [13.939, 9.224, 4.577], [3.225, 13.147, 0.905], [6.072, 5.183, 6.81], [1.612, 1.919, 10.275], [11.504, 3.147, 4.764], [5.035, 4.941, 14.134], [9.154, 5.791, 12.648], [0.65, 13.054, 3.401], [4.448, 8.01, 11.035], [13.999, 2.573, 1.342], [2.739, 3.523, 6.306], [7.851, 4.569, 3.251], [10.195, 3.582, 0.836], [12.502, 8.525, 13.791], [3.008, 9.694, 3.221], [1.553, 11.131, 7.209], [6.571, 10.826, 0.807], [5.266, 10.634, 8.678], [8.981, 8.065, 1.242], [8.793, 2.169, 6.63], [13.075, 4.541, 12.29], [6.98, 0.351, 1.01], [4.707, 4.231, 10.093], [10.024, 10.792, 4.111], [11.761, 0.522, 13.473], [1.28, 3.457, 13.501], [6.736, 8.734, 5.012], [0.022, 6.618, 1.257], [0.667, 5.907, 9.899], [12.175, 0.014, 3.961], [3.528, 1.863, 1.56], [12.825, 8.113, 8.514], [11.945, 11.974, 11.25], [0.221, 9.384, 11.106]]}}, "run_times": ["melt and quench on a learned NEP in LAMMPS, and an anneal on PET-MAD-S 1.6, 6 runs (100 atoms): 641 to 803 s each on 4 vCPUs (AMD EPYC, Intel Xeon).", "r²SCAN+rVV10 relaxation in VASP, 6 runs (100 atoms): 386 to 3,165 s each on 16 vCPUs (AMD EPYC, Intel Xeon).", "a step, with no result, 4 runs: 77 to 140 s each on 16 vCPUs (Intel Xeon).", "r²SCAN+rVV10 elastic constants in VASP, 6 runs (100 atoms): 961 to 1,371 s each on 16 vCPUs (AMD EPYC, Intel Xeon).", "HSE06 levels in VASP, 4 runs (100 atoms): 266 to 1,608 s each on 16 vCPUs (AMD EPYC, Intel Xeon).", "r²SCAN optical spectrum in VASP, 4 runs (100 atoms): 935 to 1,076 s each on 16 vCPUs (AMD EPYC, Intel Xeon)."]}